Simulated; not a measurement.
{"formula": "La2MgTiO6", "space_group": "P2_1/c", "property": "point defect", "of": {"defect": "Li on Mg's site"}, "method": {"name": "r²SCAN supercell at one k-point, searched from several starting structures in PBEsol, corrected for its size, and set against HSE06's band edges", "program": "VASP 6.6.1, with our DFT code for the band edges and the permittivity, and pydefect 0.10.1 for the correction", "known_error": "Twenty-four acceptors' levels were 0.26 eV from measured ones on average, and mostly too deep; formation energies were 0.5 eV off for Schottky and Frenkel pairs, nearly all in halides, and a like calculation of neutral oxygen vacancies was 0.8 eV off."}, "notes": ["Charges from +1 to −1 were calculated, in a supercell of 80 atoms whose images lie 11.1 Å apart. There, at one mean-value k-point, away from Γ, VASP relaxed ten defect structures with PBEsol, and then, with r²SCAN, the best at each charge that the defect held. A relaxation stops, often at its first step in the second functional, once it is predicted to gain under 4 meV more in the first or 8 meV in the second, and that gain is counted. One that runs out of steps may have up to 50 meV left. The size correction (after Kumagai and Oba) uses a static permittivity of 30 to 33 by axis.", "This Li has no valence electron left to give once the defect's charge is −1, so at +1 the further holes are on the host's atoms. Only the nearest neighbours are listed, so longer bonds may be left out. In such a compound of Ti, HSE06's gap may be too wide as well as too narrow, and the levels' depths err with it. The edges' error also passes into the formation energies of charged states, and of those with a shallow or localised carrier.", "The remaining notes are on the crystal's structure and ground state.", "In a wide-gap oxide of Ti, V, Nb, Ta, Mo or W, the gap in r²SCAN is typically 0 to 15% below the measured edge of absorption, by our tests."], "caution": "Some of these results are doubtful; see the notes after them.", "structure": {"cell": {"a": 5.559, "b": 5.587, "c": 9.624, "beta": 125.19}, "sites": [["La", "4e", 0.2562, 0.032, 0.7495], ["Mg", "2a", 0, 0, 0], ["Ti", "2d", 0.5, 0, 0.5], ["O", "4e", 0.1795, 0.0172, 0.257], ["O", "4e", 0.2635, 0.7087, 0.0404], ["O", "4e", 0.3341, 0.2212, 0.0421]], "relaxed_in": "r²SCAN", "starting_structure": "a measured one from the Crystallography Open Database"}, "values": {"host_band_gap_eV": 4.94, "stable_charges": [-1], "further_charges_may_be_stable": true, "transition_levels": [], "formation_energy_with_fermi_level_at_valence_band_top_eV": {"-1": 2.09}, "formation_energy_with_fermi_level_in_mid_gap_eV": -0.38, "growth_for_these_energies": {"favours_the_defect": "most", "chemical_potentials_from_elements_at_0_K_eV": {"Li": -2.54, "Mg": -5.11}, "in_equilibrium_with": ["O₂ gas at 1000 K and 1 bar", "solid La₂O₃ from the Materials Project", "solid Li₂TiO₃ from the Materials Project", "solid LiLa₃Ti₂O₉ from the Materials Project"]}}, "ground_state": {"method": "r²SCAN", "program": "our DFT code", "energy_above_hull_meV_per_atom": 0, "magnetic_order": "none"}, "notes_on_the_results": {"notes": ["Aligned by the mean electrostatic potential, HSE06's valence-band top lies 0.71 eV below r²SCAN's, and its conduction-band bottom 0.55 eV above r²SCAN's, whose gap is 3.68 eV with the supercell's settings. Unless it is said below, a deep level stays put while those edges move, so its depth changes by that edge's shift.", "At a charge of −1, it has 6 O at 2.10 to 2.12 Å, where Mg had 6 O at 2.07 Å. At a charge of +1, it has 6 O at 1.90 to 2.19 Å, where Mg had 6 O at 2.07 Å, and one O atom has moved 0.9 Å off its site, and two O have formed a bond of 1.51 Å.", "The following capture's numbers are only for information, and aren't settled, since the energy of one of its two charges isn't. At a charge of 0 the defect can capture an electron from the conduction-band bottom, which frees 4.30 eV. The atoms then move, by 2.9 amu^½ Å in mass-weighted distance, and give 1.17 eV to phonons, so the emission peaks at 3.13 eV. Of that relaxation, 0.32 eV is the correction for the cell's size, mostly for the ions' polarisation beyond it. The motion and its forces are only those within the cell. By the forces that set off that motion, the phonons' mean energy is 53 meV, and so the Huang–Rhys factor is 22. That makes the band 0.59 eV wide at half its height in the cold, and 0.67 eV at 300 K. The two states' parabolas cross 2.1 eV up, which is the classical barrier to capture without light. Any error in HSE06's gap passes into these energies. This capture is at the level (0/−1), 0.64 eV above the valence-band top and 4.30 eV below the conduction-band bottom. That isn't among the levels above, since the state at a charge of 0 misses being stable by 0.08 eV where it comes nearest. In that state the hole traps itself. It is shared by two O, which close from 2.76 to 2.43 Å and hold 43% and 37% of its orbital.", "At a charge of +1, but for the move of the valence-band top to HSE06's, holes are bound hardly more deeply than in the perfect crystal, if at all, and may lie on the host. So that charge isn't counted. Whether a charge more positive than −1 is stable isn't known, since that turns on an energy that this method can't give.", "These numbers aren't settled, and are only for information. With the Fermi level at the valence-band top, the formation energy came out at 0.64 eV at a charge of +1 and 1.45 eV at 0. Counted from the valence-band top, the runs put the level (+1/−1) at 0.72 eV.", "O₂ is taken as no richer than at 1000 K and 1 bar, and all else is at 0 K. With the Fermi level less than 2.85 eV below the conduction-band bottom its energy is below zero, so it would form until it had pushed the Fermi level back."]}, "run_times": {"this_property": ["Our DFT code, r²SCAN single point (20 atoms, 36 k-points): 18 s on 4 vCPUs (AMD EPYC).", "Our DFT code, HSE06 single point with band energies (20 atoms, 24 k-points, bands at 3 k-points): 62 s on 16 vCPUs (AMD EPYC).", "Our DFT code, r²SCAN single point with band energies (20 atoms, 72 k-points, bands at 4 k-points): 31 s on 4 vCPUs (AMD EPYC).", "Our DFT code, r²SCAN DFPT Γ-point phonons, permittivity and Born charges with their ground state (20 atoms, 36 k-points, further k-points of its own for the field's response): 52 s on 16 vCPUs (AMD EPYC).", "pydefect, finite-size charge corrections, 13 runs: 2 to 4 s each on 4 vCPUs (AMD EPYC), summing to 41 s.", "Its runs, timed or not, include those on the perfect crystal, and any on an element, but not those behind its hull of competing phases."]}}